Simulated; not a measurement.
{"formula": "CaAgAs", "space_group": "P6_3/mmc", "property": "orbital make-up of the electronic states", "method": {"name": "r²SCAN, with Löwdin's projections of the states", "program": "our DFT code", "known_error": "In our tests on 61 crystals, our DFT code and VASP agreed within 0.05 eV on a centre and 1 point on a share nine times in ten, but another choice of orbitals often changes a share by 10 to 60% of itself, and typically moves a centre by 0.1 eV, or by 0.3 for an early metal's d and 0.7 for a metal's p."}, "notes": ["Our DFT code projects the states on free atoms' orbitals, made orthogonal by Löwdin's method, and our own script averages over energy, so counts and shares are approximate.", "A shell's centre is the mean energy of the middle 80% of its filled states, over all its element's atoms, and its marks are the means around their 10% and 90% points. Its count includes its share of the bonds, so a formally empty shell has one too.", "Energies are from the valence-band top, and states are counted down to −12 eV, or −17 for As 4s and As 4p. A shell may have gaps between its marks, so its centre is a mean and needn't be a level. Weight in a distant band can pull a mark far out, and the centre too.", "The shares of the highest filled and the lowest empty state are means over any states that are degenerate with them. Those within 0.3 eV can differ, since a flatter band nearby can outweigh that state.", "The rest of the states lies in shells that aren't named, such as most elements' outer s, or in no orbital, as between the atoms. At the lowest empty state it is so large that the named shells are a poor description. Most metals' empty p shells aren't projected on, so their neighbours' counts and shares take in part of that weight.", "The empty d shell of Ca is projected on for the shares, and not for the counts.", "The d shell of Ca is wide enough to take in part of the neighbours' states, so its weight in the filled states can be too high."], "caution": "The crystal's structure or ground state is in some doubt; see the notes after the results.", "values": {"filled_shells": {"Ag 4d": {"electrons_per_atom": 9.8, "centre_eV": -5.74, "lower_mark_eV": -6.4, "upper_mark_eV": -4.4}, "As 4s": {"electrons_per_atom": 1.8, "centre_eV": -11.6, "lower_mark_eV": -11.9, "upper_mark_eV": -7.8}, "As 4p": {"electrons_per_atom": 4.7, "centre_eV": -3.15, "lower_mark_eV": -6.2, "upper_mark_eV": -1.5}}, "shares_within_0.3_eV_of_the_valence_band_top_percent": {"As 4p": 72, "Ag 4d": 16, "Ca 3d": 7, "the rest": 5}, "shares_within_0.3_eV_of_the_conduction_band_bottom_percent": {"Ca 3d": 39, "As 4s": 17, "As 4p": 7, "Ag 4d": 4, "the rest": 33}, "shares_of_the_highest_filled_state_percent": {"As 4p": 79, "Ag 4d": 17, "the rest": 4}, "shares_of_the_lowest_empty_state_percent": {"As 4s": 43, "Ca 3d": 7, "Ag 4d": 1, "the rest": 49}}, "structure": {"cell": {"a": 4.459, "c": 7.785}, "sites": [["Ca", "2a", 0, 0, 0], ["Ag", "2c", "1/3", "2/3", 0.25], ["As", "2d", "1/3", "2/3", 0.75]], "relaxed_in": "r²SCAN", "starting_structure": "a calculated one from the Open Quantum Materials Database"}, "ground_state": {"method": "r²SCAN", "program": "our DFT code", "energy_above_hull_meV_per_atom": 42, "magnetic_order": "none"}, "notes_on_the_results": {"notes": ["The remaining notes are on the crystal's structure and ground state.", "The crystal lies 42 meV per atom above another structure of this formula, a measured one (COD 7209305) in space group P-62m.", "In r²SCAN, a gap as narrow as this crystal's is often half the real one, or less."]}, "run_times": {"this_property": ["Our DFT code, r²SCAN single point with density of states, 2 runs (6 atoms, 405 k-points, 1,372-point k-mesh for the density of states): 9 to 25 s each on 4 vCPUs.", "Of these, the runs added for the analysis of the shells (methods run: r²SCAN) used 1.7 vCPU-minutes.", "Of these, the runs added for the analysis of the band edges (methods run: r²SCAN) used 36 vCPU-seconds.", "A calculation may also rest on runs that weren't added for it."]}}